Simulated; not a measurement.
{"formula": "GdCuOSe", "space_group": "P4/nmm", "property": "Mössbauer parameters", "of": {"nucleus": "155Gd"}, "method": {"name": "r²SCAN", "program": "dft", "known_error": "In our tests its isomer shifts missed 17 measured ones by 0.02 mm/s on average, of a range of 0.7."}, "notes": ["The parameters are for atoms at rest. Velocities are for the γ ray of 86.5 keV. The coupling is eQVzz, for the ground level's tabulated quadrupole moment Q of +1270 mb (Stone, IAEA, INDC(NDS)-0833, 2021).", "The isomer shift is against a source in SmPd₃, from the density at the nucleus by a straight line that is fitted to the measured shifts of 17 sites. Thirteen of those sites are in closely related silicides, and none is in an oxide. In our tests on three metals, Vzz was 0.4 to 1.6 times the measured one.", "Spin–orbit coupling is left out, which can move the gradients at and beside Gd. In our tests it moved some heavy elements' by next to nothing, and Bi's in Bi₂Se₃ by over half.", "The gradients are those of the magnetic state, whose order, uneven filling of the orbitals or slight distortion can give a site a gradient or an asymmetry that the structure's symmetry forbids.", "The remaining notes are on the crystal's structure and ground state.", "The gap in r²SCAN is typically 20 to 30% too narrow, by our tests.", "r²SCAN can choose the wrong magnetic order, or give one to a crystal that really has none."], "values": {"sites": {"Gd": {"isomer_shift_mm_per_s": 0.53, "quadrupole_coupling_mm_per_s": 5.98, "Vzz_1e21_V_per_m2": 13.6, "asymmetry": 0, "Vzz_axis": "along c"}}}, "structure": {"origin_choice": 2, "cell": {"a": 3.909, "c": 8.742}, "sites": [["Gd", "2c", 0.25, 0.25, 0.3677], ["Cu", "2a", 0.75, 0.25, 0], ["O", "2b", 0.75, 0.25, 0.5], ["Se", "2c", 0.25, 0.25, 0.8215]], "relaxed_in": "r²SCAN", "starting_structure": "a calculated one from the Materials Project"}, "ground_state": {"method": "r²SCAN", "program": "dft", "energy_above_hull_meV_per_atom": 0, "magnetic_order": "antiferromagnetic"}, "notes_on_the_results": {"notes": ["No hyperfine field is given, since in our tests at Eu and Gd its contact part was 3 to 8 times the whole measured field."]}, "run_times": {"this_property": ["r²SCAN single point with electric field gradients (8 atoms, 294 k-points, spin-polarised): 51 s on 4 vCPUs (AMD EPYC)."]}}